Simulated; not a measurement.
{"formula": "MoAgZn2", "space_group": "P4/mmm", "property": "electric field gradients and quadrupole couplings", "method": {"name": "r²SCAN", "program": "our DFT code", "known_error": "In our tests on 74 crystals, 83 quadrupole couplings of various elements lay typically 10% from the measured ones, and within 25% four times in five, though small ones can be far off."}, "notes": ["The gradients are for atoms at rest. Vzz is the tensor's principal value of largest size. A coupling is the size of eQVzz/h, for the isotope's tabulated quadrupole moment Q (Stone, IAEA, INDC(NDS)-0833, 2021)."], "caution": "Some of these results are doubtful; see the notes after them.", "values": {"sites": {"Mo": {"Vzz_1e21_V_per_m2": 1.11, "asymmetry": 0.0, "isotope": "95Mo", "quadrupole_coupling_size_MHz": 0.588, "highest_NQR_line_MHz": 0.177}, "Ag": {"Vzz_1e21_V_per_m2": 3.56, "asymmetry": 0.0}, "Zn": {"Vzz_1e21_V_per_m2": -2.82, "asymmetry": 0.0, "Vzz_axis": "along c", "isotope": "67Zn", "quadrupole_coupling_size_MHz": 8.33, "highest_NQR_line_MHz": 2.5}}}, "structure": {"cell": {"a": 2.7, "c": 8.214}, "sites": [["Mo", "1a", 0, 0, 0], ["Ag", "1b", 0, 0, 0.5], ["Zn", "2h", 0.5, 0.5, 0.247]], "relaxed_in": "r²SCAN", "starting_structure": "a calculated one from the Alexandria database"}, "ground_state": {"method": "r²SCAN", "program": "our DFT code", "energy_above_hull_meV_per_atom": 92, "magnetic_order": "none"}, "repeats": [{"of": "a calculation of field gradients", "report": ["Electric field gradients at Zn, by VASP in r²SCAN, for the crystal at rest. Vzz is the tensor's principal value of largest size, in 10²¹ V/m², and η its asymmetry. C_Q is the size of eQVzz/h, for ⁶⁷Zn, which has spin 5/2 and Q = +122 mb. Every atom is held where it was in our DFT code's calculation of the field gradients.", "Zn: Vzz = −2.70 along c and η = 0, so ⁶⁷Zn has C_Q = 7.97 MHz and its highest NQR line at 2.39 MHz.", "Vzz at other sites: Mo +1.50, Ag +3.46.", "In our tests in r²SCAN, gradients of over 10²¹ V/m² differed between the two codes by 2.5% in the median, and by 14% or more at one site in ten.", "The number of sites follows from the structure, which the repeat holds, so it isn't checked."]}], "notes_on_the_results": {"notes": ["At Mo and Ag, a coarser mesh of k-points may change the gradient by up to a quarter, or by 0.04 × 10²¹ V/m² where it is small."]}, "run_times": {"this_property": ["Our DFT code, r²SCAN single point with electric field gradients (4 atoms, 16,820 k-points): 24 s on 16 vCPUs (Intel Xeon).", "Our DFT code, r²SCAN single point with electric field gradients (4 atoms, 6,174 k-points): 39 s on 4 vCPUs (Intel Xeon).", "Together these used 9.0 vCPU-minutes."]}}